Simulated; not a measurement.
{"material": "amorphous Hf₄₂Zr₃₀Ti₂₈ oxide", "family": "amorphous high-κ oxides", "design": {"base": "Hf", "second": "Zr", "second_percent": 30, "third": "Ti", "third_percent": 28, "fourth": null, "fourth_percent": 0, "nitrogen": 0}, "nominal_atomic_percent": {"Hf": 14.0, "O": 66.67, "Ti": 9.33, "Zr": 10.0}, "method": "The learned potential PET-MAD-S 1.6 cooled 6 melts of about 100 atoms (starting temperature 4200 to 4500 K) at 94 to 270 K/ps, with its pressure corrected to DFT's, to 45% of their starting temperature, and then to 300 K in a few ps. r²SCAN+rVV10 then relaxed each glass's atoms and volume at 0 K. Springs kept the hot anions from pairing. So fast a quench leaves more disorder than a real glass has, and the composition may really crystallise or unmix. VASP then calculated the cells in r²SCAN+rVV10 at one k-point, without spin. A cell counts as relaxed if no force is over 0.15 eV/Å. A learned potential proposes how the ions follow a strain or a field, and directions in which it slides are pinned. That can leave one cell's modulus a fifth too high. The moduli are Voigt's averages, an upper bound. Neighbours are counted within 1.32 times the cation's usual distance to its three nearest anions, and their means are over the cations. The mean bond length averages each kind of bond's median. The formation energy is from the elements' crystals and molecules, whose runs had their own cutoff and k-meshes, with no correction. The electrons' responses are plain r²SCAN's. The spectrum is of independent electrons on a finer mesh, with the empty bands raised by HSE06's shift. Tauc's line is fitted where α is 30,000 to 200,000 per cm, and no gap is given where it ends well below the cells' lowest transitions. The index is at 633 nm, from ε∞ in a finite field, with that spectrum's dispersion.", "check_against_measurements": {"summary": "Against measurements on dense films and bulk glasses of oxides and oxynitrides, this method's mean error, and its root-mean-square error in a change, were: density 1% low and 5% (45 cases); Young's modulus 18% low and 21% (29 cases); index 1% high and 3% (34 cases); dielectric constant κ 3% low and 37% (76 cases); Tauc gap 13% low and 23% (31 cases, and 1 with no value). Over amorphous materials of all sorts, they were 1% high and 2% for 50 bond lengths, and 1% high and 13% for 53 coordination numbers. No formation energy or thermal conductivity was compared.", "properties": {"density": {"bar": "met", "least_change_taken_as_resolved": "12%"}, "Young's modulus": {"bar": "missed, with an error in a change of 21% (23% among films), against a bar of 11% and 64% for predicting no change", "least_change_taken_as_resolved": "26%"}, "refractive index": {"bar": "missed, with an error in a change of 4.1% among films, against a bar of 3.5% and 19% for predicting no change", "least_change_taken_as_resolved": "7%"}, "dielectric constant κ": {"bar": "missed, with an error in a change of 37% (45% among films), against a bar of 15% and 90% for predicting no change", "least_change_taken_as_resolved": "57%"}, "Tauc gap": {"bar": "missed, with an error in a change of 23%, against a bar of 9% and 39% for predicting no change", "least_change_taken_as_resolved": "26%"}, "mean bond length": {"bar": "missed, with an error in a change of 2.7% among films, against a bar of 2% and 22% for predicting no change", "least_change_taken_as_resolved": "4%"}, "mean coordination number": {"bar": "missed, with an error in a change of 13% (15% among films), against a bar of 10% and 69% for predicting no change", "least_change_taken_as_resolved": "17%"}}}, "known_limit": "In the comparison with measurements, five of nine films with much La or Zr had a calculated κ of 1.6 to 1.8 times the measured one, though two of LaLuO₃ had a third too little. So a rise in κ that comes from adding either may not be real.", "density_g_per_cm3": {"mean": 6.894, "standard_error": 0.121, "cells": 6}, "youngs_modulus_gpa": {"mean": 143.263, "standard_error": 2.651, "cells": 5}, "refractive_index": {"mean": 2.23, "standard_error": 0.021, "cells": 4}, "static_dielectric_constant": {"mean": 24.927, "standard_error": 1.985, "cells": 4}, "tauc_gap_ev": {"mean": 4.272, "standard_error": 0.027, "cells": 4}, "mean_coordination": {"mean": 6.38, "standard_error": 0.091, "cells": 6}, "mean_bond_length_angstrom": {"mean": 2.079, "standard_error": 0.007, "cells": 6}, "formation_energy_ev_per_atom": {"mean": -3.587, "standard_error": 0.006, "cells": 6}, "reuss_lower_bound_on_youngs_modulus_gpa": 130.294, "neighbours": {"Hf": {"O": {"number": 6.69, "median_distance_angstrom": 2.119}}, "O": {"Hf": {"number": 1.405, "median_distance_angstrom": 2.119}, "Ti": {"number": 0.785, "median_distance_angstrom": 1.935}, "Zr": {"number": 1.0, "median_distance_angstrom": 2.136}}, "Ti": {"O": {"number": 5.607, "median_distance_angstrom": 1.935}}, "Zr": {"O": {"number": 6.667, "median_distance_angstrom": 2.136}}}, "spectrum": {"note": "Near and below the gap it includes the defect states that so fast a quench leaves.", "photon_energy_ev": [3.3, 3.8, 4.3, 4.8, 5.3, 5.8, 6.3, 6.8, 7.3], "epsilon_2": [0.0, 0.0, 0.057, 0.519, 1.639, 2.691, 3.292, 4.182, 5.027]}, "notes_on_the_results": {"remarks": ["1 of the 6 melts showed Bragg peaks at first, and ended amorphous only when cooled again, faster.", "Cell 6 gave no elastic constants. They came out unstable, which this method's noise can cause.", "HSE06's highest filled and lowest empty levels at Γ, which may be a defect's, lie 3.97, 4.19, 4.12, 4.19 eV apart in the cells. It puts the six levels on each side of the gap 1.21 eV further apart, on average, than r²SCAN does.", "Tauc's line is fitted to the cells' mean r²SCAN spectrum of independent electrons, raised by that much, where α is 30,000 to 200,000 cm⁻¹. α first reaches 10,000 cm⁻¹ at 4.45 eV and 100,000 cm⁻¹ at 5.10 eV.", "The cells' own indices are 2.279, 2.193, 2.198, 2.249, and those cells' mean density is 6.943 g/cm³."]}, "run_times": ["melt and quench on the learned potential PET-MAD-S 1.6 (with VASP's single points, to correct its pressure), 6 runs (99 to 102 atoms): 7,162 to 9,526 s each on 4 vCPUs (AMD EPYC).", "r²SCAN+rVV10 relaxation in VASP, 6 runs (99 to 102 atoms): 422 to 8,548 s each on 16 vCPUs (AMD EPYC, Intel Xeon).", "r²SCAN response to a field in VASP, 4 runs (99 to 102 atoms): 1,162 to 2,145 s each on 16 vCPUs (AMD EPYC, Intel Xeon).", "r²SCAN+rVV10 force constants in VASP, 4 runs (99 to 102 atoms): 723 to 1,431 s each on 16 vCPUs (AMD EPYC, Intel Xeon).", "r²SCAN+rVV10 elastic constants in VASP, 5 runs (99 to 102 atoms): 1,148 to 2,291 s each on 16 vCPUs (AMD EPYC, Intel Xeon).", "HSE06 levels in VASP, 4 runs (99 to 102 atoms): 243 to 304 s each on 16 vCPUs (AMD EPYC, Intel Xeon).", "r²SCAN optical spectrum in VASP, 4 runs (99 to 102 atoms): 908 to 1,169 s each on 16 vCPUs (AMD EPYC).", "r²SCAN+rVV10 elastic constants in VASP, with no result: 1,570 s on 16 vCPUs (AMD EPYC)."]}